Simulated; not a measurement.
{"formula": "LaAl12", "space_group": "I4/mmm", "property": "plasma frequency and Fermi velocity", "method": {"name": "r²SCAN", "program": "The DFT code and BoltzTraP2 26.3.1", "known_error": "In our tests on 28 metals, its plasma frequencies missed the measured ones by 13% in the median and were mostly too high, most of all in the magnets Fe and FeSn, at 1.7 and 2.6 times the measured."}, "notes": ["BoltzTraP2 interpolated the bands from 4001 irreducible k-points. The sums over the Fermi surface are at 300 K, without spin–orbit coupling. The plasma frequency is Drude's, unscreened. All electrons are taken to have one mean free path λ, which isn't calculated. Correlations that make electrons heavier are left out."], "values": {"plasma_frequency_eV": 6.38, "rms_fermi_velocity_1e5_m_per_s": 8.04, "resistivity_times_mean_free_path_1e-16_ohm_m2": 10.6, "lowest_plasma_frequency_eV": 6.29, "highest_plasma_frequency_eV": 6.56, "resistivity_times_mean_free_path_along_best_axis_1e-16_ohm_m2": 10.1, "resistivity_times_mean_free_path_along_worst_axis_1e-16_ohm_m2": 10.8}, "structure": {"cell": {"a": 9.257, "c": 5.382}, "sites": [["La", "2a", 0, 0, 0], ["Al", "8f", 0.25, 0.25, 0.25], ["Al", "8i", 0.3566, 0, 0], ["Al", "8j", 0.277, 0.5, 0]], "relaxed_in": "r²SCAN", "starting_structure": "a calculated one from the Alexandria database"}, "ground_state": {"method": "r²SCAN", "program": "dft", "energy_above_hull_meV_per_atom": 23, "magnetic_order": "none"}, "notes_on_the_results": {"notes": ["The plasma frequency is 6.29 eV in the ab plane and 6.56 along c, with a root mean square of 6.38. On their own k-mesh, these sums have 0.43 states per eV and atom at the Fermi level.", "The resistivity times λ is 10.8 × 10⁻¹⁶ Ω m² in the ab plane and 10.1 along c, with a harmonic mean of 10.6."]}, "run_times": {"this_property": ["r²SCAN single point with band energies (13 atoms, 180 k-points, bands at 42 k-points): 14 s on 4 vCPUs (AMD EPYC).", "r²SCAN single point with band energies, 12 runs (13 atoms, 180 k-points): from 7 s (bands at 94 k-points) to 21 s (bands at 1,503 k-points) on 16 vCPUs (AMD EPYC), summing to 2.6 min.", "BoltzTraP2, band interpolation and Boltzmann transport, 5 runs (13 atoms, 10 bands): from 9 s (42 irreducible k-points) to 22 s (1,503 irreducible k-points) on 4 vCPUs (AMD EPYC), summing to 69 s.", "BoltzTraP2, band interpolation and Boltzmann transport (13 atoms, 10 bands, 4,001 irreducible k-points): 81 s on 32 vCPUs (AMD EPYC).", "Together these used 91 vCPU-minutes."]}}